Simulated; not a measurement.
{"formula": "AgPdPtF6", "space_group": "P4_2nm", "property": "magnetic ground state among collinear orders", "method": {"name": "r²SCAN", "program": "dft", "known_error": "On insulators without a U in our tests, it told rightly whether a magnet has a net moment or is an antiferromagnet in 124 of 135, missed measured ordered moments by 0.4 μB on average, and gave an order to 9 of 22 that really have none. Its competing phases and elements may have used any of our builds. Put on one zero, their energies agreed within 0.13 meV per atom in nine of ten, but about one magnetic run in fifty ended in another state."}, "notes": ["The moments are spins alone, and a site's is that within a sphere whose radius is about 0.4 of its atom's shortest bond.", "The values with spin–orbit coupling rest on a further run, with no atom moved and the spins started along c. All the others leave it out."], "caution": "Some of these results are doubtful; see the notes after them.", "structure": {"cell": {"a": 5.021, "c": 10.644}, "sites": [["Ag", "2a", 0, 0, 0], ["Pd", "2a", 0, 0, 0.3272], ["Pt", "2a", 0, 0, 0.6682], ["F", "4c", 0.1746, 0.1746, 0.5231], ["F", "4c", 0.1875, 0.1875, 0.8102], ["F", "4c", 0.2224, 0.2224, 0.1702]], "relaxed_in": "r²SCAN", "starting_structure": "a calculated one from the Alexandria database"}, "values": {"magnetic_order": "ferromagnetic", "kind_of_order_is_decided_in_this_method": true, "net_moment_μB_per_formula_unit": 1.0, "magnetisation_T": 0.087, "site_moments_μB": {"Pd": 0.92, "Pt": -0.11}, "with_spin_orbit": {"sizes_of_spin_moments_μB": {"Pd": 0.9}, "net_spin_moment_μB_per_formula_unit": 0.99}, "without_it_on_the_same_k_points": {"sizes_of_spin_moments_μB": {"Pd": 0.92}, "net_spin_moment_μB_per_formula_unit": 1.0}, "list_of_orders": [{"order": "parallel spins", "energy_meV_per_magnetic_atom": 0}, {"order": "spins opposed in all of the Pd–Pd pairs at 5.02 Å and half at 6.40 Å", "energy_meV_per_magnetic_atom": 10.7}, {"order": "spins opposed in none of the Pd–Pd pairs at 5.02 Å and half at 6.40 Å", "energy_meV_per_magnetic_atom": 14.3}, {"order": "spins opposed in half of the Pd–Pd pairs at 5.02 Å and half at 6.40 Å", "energy_meV_per_magnetic_atom": 19.6}]}, "ground_state": {"method": "r²SCAN", "program": "dft", "energy_above_hull_meV_per_atom": 111}, "notes_on_the_results": {"notes": ["By their coarse meshes of k-points, the list's energies can be several meV off.", "This is the lowest state found from eight collinear starts. The list's distances and energies, per Pd, are from rougher runs with fewer k-points, on the structure relaxed from parallel spins. With the two compared states relaxed and with the full k-points, the best other state of short period lies 18.5 meV per Pd higher. An order that turns over less often, as with two layers up and two down, or unevenly, as with one spin in four, lies closer to parallel spins, at +11.1 meV per Pd with the full k-points, but isn't counted as the best other state. At least one more order whose period is longer than the shortest in its direction lies closer too, and isn't counted either. The list leaves out further states, from +22 up.", "Without a U, the gap in r²SCAN of a compound with moments on an open d shell can be several times too narrow."]}}